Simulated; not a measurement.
{"formula": "KScO2", "space_group": "R-3m", "property": "Seebeck coefficient against doping and temperature", "of": {"carriers": "holes"}, "method": {"name": "Boltzmann equation at a constant relaxation time, on HSE06's bands with spin–orbit coupling, as our own script fitted them to its levels and r²SCAN's", "program": "The DFT code and BoltzTraP2 26.3.1", "known_error": "In our only tests with gaps over 1 eV in r²SCAN, on three oxides and TiCoSb, whose gaps reach 2.2 eV, it fell short of all 14 measured coefficients, typically by a third."}, "notes": ["BoltzTraP2 interpolated the bands from 322 k-points that symmetry leaves distinct, and misses further points near the edges by about 1 meV.", "Each mass is that of one parabolic band with as many holes and the same conductivity or Seebeck coefficient.", "The values without an axis are for grains of all orientations side by side.", "While one sign of carrier conducts, the coefficient depends on how the relaxation time changes with energy, and not on its length. The second set of values has scattering in proportion to the density of states, which in doped crystals missed measurements by more, nearly always falling short, and sometimes had the wrong sign.", "Doping only moves the Fermi level in the static crystal's bands, which is crude at 10²¹ per cm³. Phonon drag and polarons are left out, and whether the crystal can be so doped or so heated isn't calculated.", "The remaining notes are on the crystal's structure and ground state.", "The gap in r²SCAN is typically 20 to 30% too narrow, by our tests."], "caution": "Some of these results are doubtful; see the notes after them.", "structure": {"cell": {"a": 3.213, "c": 18.314}, "sites": [["K", "3a", 0, 0, 0], ["Sc", "3b", 0, 0, 0.5], ["O", "6c", 0, 0, 0.226]], "relaxed_in": "r²SCAN", "starting_structure": "a calculated one from the Materials Project"}, "values": {"net_doping_per_cm3": [1e+18, 1e+19, 1e+20, 1e+21], "seebeck_coefficient_microvolt_per_K": {"300 K": [650, 453, 268, 127], "600 K": [787, 589, 393, 212], "900 K": [852, 654, 456, 265]}, "seebeck_coefficient_with_scattering_by_density_of_states_microvolt_per_K": {"300 K": [530, 334, 161, 39], "600 K": [671, 473, 279, 113], "900 K": [756, 558, 361, 180]}, "seebeck_coefficient_by_axis_microvolt_per_K": {"a": {"300 K": [650, 454, 268, 123], "600 K": [782, 584, 388, 207], "900 K": [848, 650, 452, 261]}, "c": {"300 K": [645, 449, 271, 199], "600 K": [843, 645, 450, 268], "900 K": [887, 688, 490, 294]}}, "conductivity_over_relaxation_time_1e18_per_ohm_m_s": {"300 K": [0.017, 0.17, 1.6, 15], "600 K": [0.013, 0.13, 1.3, 12], "900 K": [0.01, 0.1, 1.0, 9.6]}, "conductivity_over_relaxation_time_by_axis_1e18_per_ohm_m_s": {"a": {"300 K": [0.023, 0.23, 2.3, 21], "600 K": [0.017, 0.17, 1.7, 16], "900 K": [0.014, 0.14, 1.4, 13]}, "c": {"300 K": [0.0032, 0.032, 0.3, 2.8], "600 K": [0.0032, 0.032, 0.32, 3.3], "900 K": [0.0032, 0.032, 0.32, 3.2]}}, "fermi_level_below_the_valence_band_top_eV": {"300 K": [-0.12, -0.06, 0.01, 0.1], "600 K": [-0.32, -0.2, -0.08, 0.05], "900 K": [-0.56, -0.38, -0.2, -0.01]}, "conductivity_mass_in_electron_masses": {"300 K": [1.7, 1.7, 1.7, 1.9], "600 K": [2.2, 2.2, 2.2, 2.4], "900 K": [2.8, 2.8, 2.8, 2.9]}, "seebeck_mass_in_electron_masses": {"300 K": [3.4, 3.4, 3.7, 4.9], "600 K": [4.9, 4.9, 4.9, 5.3], "900 K": [5.4, 5.4, 5.4, 5.5]}, "highest_power_factor_over_relaxation_time_1e10_W_per_m_K2_s": {"300 K": 24, "600 K": 52, "900 K": 67}, "doping_at_that_power_factor_per_cm3": {"300 K": 1e+21, "600 K": 1e+21, "900 K": 1e+21}, "seebeck_coefficient_at_that_power_factor_microvolt_per_K": {"300 K": 127, "600 K": 212, "900 K": 265}, "gap_of_these_bands_eV": 5.35}, "ground_state": {"method": "r²SCAN", "program": "dft", "energy_above_hull_meV_per_atom": 0, "magnetic_order": "none"}, "notes_on_the_results": {"notes": ["The bands are r²SCAN's, corrected by a fit to HSE06's own levels at 62 k-points. Near the edges the fit misses a point that is left out of it by about 3 meV, on average.", "The bands have a gap of 5.35 eV, against a gap of 4.17 eV in r²SCAN with spin–orbit coupling.", "Within 0.3 eV of their top, the valence bands have maxima at Γ (one valley), at Γ (one valley, 0.03 eV lower), at a point near k = (0.24, 0, 0.9) (6 valleys, 0.13 eV lower) and at Γ (one valley, 0.25 eV lower). Here k is in the reciprocal axes of the conventional cell. Valleys with a barrier of under 15 meV between them count as one.", "The highest power factor is sought among the dopings of 10¹⁷ to 10²¹ per cm³ that give the coefficient the carriers' own sign, and leave the Fermi level within 0.5 eV of the gap. At 300, 600 and 900 K it is still rising at one of those limits."]}, "run_times": {"this_property": ["r²SCAN+SOC single point with band energies, 4 runs (4 atoms, 196 k-points): from 8 s (bands at 14 k-points) to 14 s (bands at 80 k-points) on 4 vCPUs (Intel Xeon), summing to 48 s.", "r²SCAN+SOC single point with band energies (4 atoms, 196 k-points, bands at 194 k-points): 9 s on 16 vCPUs (Intel Xeon).", "Gaussian-process model of a hybrid's correction to the bands, 3 runs: 1 to 2 s each on 4 vCPUs (AMD EPYC), summing to 5 s.", "HSE06+SOC single point with band energies, 2 runs (4 atoms, 100 k-points, light settings): 27 s (bands at 28 k-points) and 28 s (bands at 20 k-points) on 16 vCPUs (Intel Xeon).", "BoltzTraP2, band interpolation and Boltzmann transport (4 atoms, 5 bands, 322 irreducible k-points): 6 s on 4 vCPUs (AMD EPYC).", "BoltzTraP2, band interpolation and search for valleys (4 atoms, 5 bands, 322 irreducible k-points): 5 s on 4 vCPUs (AMD EPYC).", "Together these used 21 vCPU-minutes."]}}